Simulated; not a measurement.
{"formula": "CoP4O12", "space_group": "C2/c", "property": "relaxed structure and formation energy", "method": {"name": "r²SCAN+U (U = 2.3 eV on Co)", "program": "dft", "known_error": "On oxides and halides with a U in our tests, it missed measured formation enthalpies by 0.03 eV per atom and volumes by 1% on average. Its competing phases and elements may have used any of our builds. Put on one zero, their energies agreed within 0.13 meV per atom in nine of ten, but about one magnetic run in fifty ended in another state."}, "notes": ["The hull is built from a list of measured and predicted phases of these elements, in the same method. Most of those were relaxed by a learned potential and then loosely by DFT, which in a few left the potential's cell as it was.", "The energies of the metals with a U, and of O₂, F₂ and Cl₂, each have a shift that is fitted to measured formation enthalpies.", "A label such as P1 counts that element's sites, in the structure's order.", "The formation energy is relative to Co's fitted energy, black P (measured enthalpies usually start from red P or else from white P, which lies higher) and O₂'s fitted energy.", "Its gap is called direct or indirect in the zone of the magnetic cell, which is twice as large as the crystal's primitive cell and folds its bands.", "In our tests on oxides, the gap in r²SCAN with a U missed measured ones by 0.5 eV on average, and was about as often too wide as too narrow.", "r²SCAN+U can choose the wrong magnetic order, or give one to a crystal that really has none."], "caution": "Some of these results are doubtful; see the notes after them.", "structure": {"cell": {"a": 9.259, "b": 13.801, "c": 6.895, "beta": 109.65}, "sites": [["Co", "4e", 0, 0.1386, 0.25], ["P", "8f", 0.0643, 0.3424, 0.0835], ["P", "8f", 0.1388, 0.0734, 0.6954], ["O", "4e", 0, 0.392, 0.25], ["O", "4e", 0, 0.8802, 0.25], ["O", "8f", -0.0524, 0.3671, 0.8756], ["O", "8f", 0.1224, 0.0334, 0.1708], ["O", "8f", 0.1069, 0.2394, 0.1427], ["O", "8f", 0.1554, 0.1312, 0.5194], ["O", "8f", 0.2152, 0.403, 0.1086]], "relaxed_in": "r²SCAN+U (U = 2.3 eV on Co)", "before_relaxation": {"source": "a calculated one from the Materials Project", "space_group": "C2/c", "cell": {"a": 9.657, "b": 13.707, "c": 7.669, "beta": 102.09}, "sites": [["Co", "4e", 0, 0.1317, 0.25], ["P", "8f", 0.0969, 0.3392, 0.1274], ["P", "8f", 0.1244, 0.0772, 0.6649], ["O", "4e", 0, 0.3911, 0.25], ["O", "4e", 0, 0.8773, 0.25], ["O", "8f", 0.0289, 0.3618, 0.9381], ["O", "8f", 0.1121, 0.0326, 0.1577], ["O", "8f", 0.1241, 0.2332, 0.1818], ["O", "8f", 0.1332, 0.1315, 0.4978], ["O", "8f", 0.2411, 0.3988, 0.1806]]}}, "values": {"formation_energy_eV_per_atom": -2.025, "energy_above_hull_meV_per_atom": 80, "band_gap_eV": 1.24, "gap_is_direct": false, "least_direct_gap_eV": 1.25, "density_g_per_cm3": 3.0, "volume_Å3_per_atom": 12.2, "magnetic_order": "antiferromagnetic", "kind_of_order_is_decided_in_this_method": false, "net_moment_μB_per_formula_unit": 0.0, "dimensions_of_bonding": 3, "is_polar": false, "nearest_neighbours_Å": {"P–O": 1.49, "Co–O": 1.93}, "neighbours": {"Co": "6 O (2 at 1.93, 2 at 1.99 and 2 at 2.03 Å) [CoO₆ octahedron, angles 85 to 95°]", "P1 and P2": "4 O at 1.49 to 1.61 Å", "O1, O2 and O7": "2 P at 1.59 to 1.61 Å (130 to 133° apart)", "O3": "1 P at 1.52 Å", "O4, O5 and O6": "1 P at 1.49 to 1.50 Å and 1 Co at 1.93 to 2.03 Å (P–O–Co 124 to 136°)"}, "lowest_mixture_of_other_formulas": [{"formula": "CoP3O9", "space_group": "Pbcm", "share_of_atoms": 0.765, "formation_energy_eV_per_atom": -2.154, "structure_is_from": "the Materials Project"}, {"formula": "P2O5", "space_group": "Pnma", "share_of_atoms": 0.206, "formation_energy_eV_per_atom": -2.224, "structure_is_from": "the Materials Project"}, {"formula": "O2", "share_of_atoms": 0.029}], "energy_above_that_mixture_meV_per_atom": 80}, "notes_on_the_results": {"notes": ["DFT reaches this structure both by itself and after a learned potential has taken the relaxation's first steps. No distortion of lower symmetry was looked for, except any that an order of spins or orbitals brings, so the crystal may be unstable against one.", "The crystal's relaxation moved far from the starting structure.", "Through its 6 O, Co shares corners with 6 P. Through its 4 O, P1 shares corners with 1 Co and 2 P (P–O–P 130 to 132°). Through its 4 O, P2 shares corners with 2 Co and 2 P (P–O–P 132 to 133°).", "No other structure of this formula was found to lie lower.", "In its magnetic order, a distortion shifts atoms by up to 0.01 Å, which is averaged out in the structure that is given.", "Occupations of the d shells' natural orbitals, out of 1 for each spin, with U = 2.3 eV on Co: Co, majority 1.00 × 3, 0.99 × 2 and minority 1.00, 0.33, 0.21, 0.14, 0.11.", "The electrons with a U may settle in several states, and this is the lowest that a search found in this cell."]}, "run_times": {"relaxation_and_ground_state": ["The learned potential PET-OMat, first guess at the structure, which DFT may not use (34 atoms): 16 s on 4 vCPUs (Intel Xeon).", "r²SCAN+U single point, 58 runs: from 8 s (34 atoms, 48 k-points, light settings) to 5.4 min (68 atoms, 48 k-points, spin-polarised) on 16 vCPUs, summing to 61 min.", "r²SCAN+U search for the lowest filling of the orbitals, 2 runs (34 atoms, 8 k-points, spin-polarised, light settings): 24 min each on 4 vCPUs (Intel Xeon).", "r²SCAN+U search for the lowest filling of the orbitals, 2 runs (68 atoms, spin-polarised, light settings): 60 s (4 k-points) and 6.8 min (8 k-points) on 16 vCPUs (Intel Xeon).", "r²SCAN+U relaxation, 15 runs: from 23 s (34 atoms, 96 k-points, 3 steps) to 6.1 min (68 atoms, 48 k-points, spin-polarised, 11 steps) on 16 vCPUs (Intel Xeon), summing to 26 min.", "r²SCAN+U single point with band energies, 3 runs (68 atoms, 48 k-points, spin-polarised): from 96 s (bands at 15 k-points) to 4.1 min (bands at 69 k-points) on 16 vCPUs (Intel Xeon), summing to 9.3 min.", "Together these used 31 vCPU-hours."]}}